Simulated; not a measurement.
{"title": "A matched pair for the selective deposition of Si: Si₃H₈, with no inhibitor, on Cl-terminated Si and on SiO₂", "precursor": "Si₃H₈ [trisilane]", "series": ["Selective deposition: Si₃H₈ [trisilane], with no inhibitor, on two surfaces. The first is each member in turn, and the second is amorphous SiO₂ with 4.1 OH per nm²", "Selective deposition: each precursor, with no inhibitor, on two surfaces. The first is Si(100)-(2×1), with one Cl on each dimer atom, and the second is amorphous SiO₂ with 4.1 OH per nm²"], "method": "Plane-wave PAW DFT, on periodic slabs. Learned potentials quenched any glass and proposed the poses and paths, and r²SCAN+rVV10 refined the lowest, so it gives the structures, bond lengths and charges. The other functionals' energies are single points on those structures, with hybrids only where the slab has a gap. A lower pose or path may exist, and only a few sorts of first reaction were searched.", "known_errors": "Such calculations failed our test of whether they predict a measured selectivity. A kinetic rule, which we fixed beforehand, turned their energies into a call of growth on one surface, on the other, or with no selectivity. It was right for 22 of 50 published cases (44%), where always saying “no selectivity” is right for 25. Of the 25 selective cases it got 6 and had 3 backwards, and it called 9 of the other 25 selective. Where all the functionals agreed it was right for 19 of 38. On 24 further cases it got 11, as does that same guess. This tests the slabs, the energies and that rule together, and says nothing of any one energy's accuracy. The simpler comparisons of rates that are given here weren't tested themselves, and neither they nor the methods' agreement should be read as a forecast of whether or where a film grows. Each surface is one small, ideal patch, which is taken to stay as it is. A rate is that of the most reactive site that was found, however scarce, so a face with few such sites can seem as reactive as one with many. Steps, grain boundaries, dirt, later reactions, the precursor's decomposition in the gas and the growth of nuclei are left out, so a ratio of first steps' rates isn't a film's selectivity. This method's transition states missed our check against measurements: r²SCAN+rVV10 put 18 of 19, mostly of small molecules on silicon and metals, lower against the gas than experiments do, and was off by 0.38 eV on average (76% of their mean size, or 3.7 decades in a rate at 250 °C), and rev-vdW-DF2 by 0.30 eV (59%). A second check judged r²SCAN+rVV10's mean errors by pass marks that we fixed beforehand. Its measurements are mostly of small molecules, and its desorptions mostly of weakly bound ones, near 200 K. The 55 free-energy barriers to desorption from metals were 22% off, mostly too high, which passes, but is no better than guessing one value for all (rev-vdW-DF2 was 30% off, mostly too low, and misses). Without Au and Ag r²SCAN+rVV10's error is 32%, which would miss. The 31 on bare oxides and graphite were 18% off, which passes (rev-vdW-DF2 was 29% off, and misses). The 20 prefactors of desorption were 1.5 decades off, mostly too high, which only just passes, but is no better than guessing one value for all. The 16 free-energy barriers to a first reaction on metals were 26% off, mostly too low, which misses (rev-vdW-DF2 was 26% off, mostly too low, and misses). The 14 free-energy barriers to a layer's decomposition on metals were 51% off, mostly too high, which misses, and is no better than guessing one value for all (rev-vdW-DF2 was 50% off, and misses). The worst was four times too high, in a perfect layer that left its fragments no free site, and 3 more layers gave no value. The 10 chances that a precursor reacts at a collision were 4.2 decades off, too high in 8, which misses, and is no better than guessing one value for all (rev-vdW-DF2 was 4.0 decades off, too high in 8, and misses). About half of those references are our estimates from the dose that saturates a face, whereas the calculation is for its best site. The 12 chances that H₂ or CH₄ reacts at a collision with a metal were 1.6 decades off, too high in 12, which passes (rev-vdW-DF2 was 1.0 decades off, too high in 10, and passes). The 43 full layers' densities were 27% off, which misses. On metals the outcome was right for 42 of 43 molecules that react on heating, and 18 of 27 that leave whole, which misses. Another 5 of its slowest cases hadn't ended. No rate was checked for a precursor of Mo, Ru or Hf, on a native oxide, or for any precursor on a layer. The SiO₂ slab isn't in its lowest form. The values here count from the slab as it was prepared, unless they say otherwise.", "definitions": "Energies are electronic ones, in eV, with no zero-point term. A binding energy, a top and a reaction energy count from the surface and the molecule apart, and are negative where they lie lower. A reaction's top is its highest saddle, or what stands in for one, and its products may lie higher still. Its barrier is that top above the whole molecule's bound state, as it's given. No barrier was searched between that state and the gas or a path's start, so the desorption barrier is taken as the binding's size. A reaction's values are those of the site where its path was followed, and its product may lie lower at another. A table of the fastest reaction's rates takes each method's own fastest at each temperature. A star marks what is bound to the surface, and ·H a molecule or ligand that has taken up a hydrogen.", "rates": {"about": "Rates are by transition-state theory, from each named method's energies on r²SCAN+rVV10's structures, with a value for each temperature. The spread is the range of the methods' logarithms. rev-vdW-DF2 and optB88-vdW are close kin, so their agreement shows little. Gases are ideal, with their translation, rigid rotation, symmetry number and spin. Calculated vibrations are r²SCAN+rVV10's harmonic ones, of the whole molecule and of the surface's light atoms that it engages. A small imaginary one counts as real, and any under 50 cm⁻¹ is raised to that. Estimated vibrations come from a rule of ours, which turns a gas's rigid motions into soft vibrations and is fitted to calculated ones, so their prefactors are only typical ones. On 919 calculated states, most of them outside that fit, it misses the free energy's thermal part by 12% on average (about 13-fold in a rate at 280 °C), and by far more with bulky ligands, so it's shifted to match a like calculated state where there is one. Every site is taken to cover 0.2 nm², to match the calculated one, to ignore its neighbours and to trap each molecule that strikes it while it's empty. Desorption follows from that by detailed balance. “At once” marks a constant over kT/h, about 10¹³ s⁻¹, where this theory fails and no spread is given. A reaction's rate is how fast an unreacted site is converted for good, if that were its only reaction. A product can fall back until its by-product leaves, or until a further step uses it up, which is assumed to take a second. Only the time that a site spends unreacted is counted, so a rate can exceed that step's. The rate includes the wait for a molecule, so it can't exceed the collisions, and methods that all reach that limit may still differ on the barrier. Tunnelling, other conformers and a weakly bound molecule's free gliding are left out, so the spread isn't the whole error. These are single steps on an ideal face, and not rates of growth.", "celsius": [400, 500, 600], "pressures_Pa": {"precursor": 10}}, "surfaces": {"Cl-terminated Si": {"is": "Si(100)-(2×1), with one Cl on each dimer atom", "slab's_band_edges_from_the_vacuum_eV": {"r²SCAN+rVV10": {"highest_filled": -6.22, "lowest_empty": -4.71}, "HSE06-D3(BJ)": {"highest_filled": -6.55, "lowest_empty": -4.6}}}, "SiO₂": {"is": "amorphous SiO₂ with 4.1 OH per nm²", "note": "This is one patch of 1.5 nm² of one glass, whose sites differ from each other and from other patches'. It has strained small rings, and hollows about 5 Å deep.", "slab's_band_edges_from_the_vacuum_eV": {"r²SCAN+rVV10": {"highest_filled": -8.15, "lowest_empty": -1.93}, "HSE06-D3(BJ)": {"highest_filled": -9.09, "lowest_empty": -1.75}}}}, "precursor_on_the_clean_surfaces": {"Cl-terminated Si": {"cell": "1.18 nm², 80 atoms before the gas, 2×2 k-points and 510 eV", "whole_molecule": {"held_by": "no bond or hydrogen bond, going by distances", "shortest_distances_Å": {"its Si to the face's Cl": 3.75}, "binding_energy_eV": {"r²SCAN+rVV10": -0.31, "rev-vdW-DF2": -0.32, "optB88-vdW": -0.46, "HSE06-D3(BJ)": -0.41, "ωB97M-V": -0.37, "spread": "0.15 eV (48%)"}, "vibrations": "calculated", "desorption": {"log10_rate_constant_per_second": {"r²SCAN+rVV10": ["at once", "at once", "at once"], "rev-vdW-DF2": ["at once", "at once", "at once"], "optB88-vdW": ["at once", "at once", "at once"], "HSE06-D3(BJ)": ["at once", "at once", "at once"], "ωB97M-V": ["at once", "at once", "at once"]}}}, "fastest_reaction_by_r²SCAN+rVV10_at_500_C": {"equation": "Cl* + Si₃H₈ → H* + SiH(SiH₃)₂Cl", "sort": "a swap of its H for the face's Cl", "lengths_at_its_top_Å": {"Cl–Si, parting": 2.38, "Si–H, parting": 1.73, "Si–Cl, forming": 2.56, "H–Si, forming": 1.65}, "barrier_eV": {"r²SCAN+rVV10": 1.64, "rev-vdW-DF2": 1.53, "optB88-vdW": 1.57, "HSE06-D3(BJ)": 1.6, "ωB97M-V": 1.72, "spread": "0.19 eV (12%)"}, "top_eV": {"r²SCAN+rVV10": 1.33, "rev-vdW-DF2": 1.21, "optB88-vdW": 1.11, "HSE06-D3(BJ)": 1.19, "ωB97M-V": 1.35, "spread": "0.24 eV (18%)"}, "reaction_energy_with_the_by_product_in_the_gas_eV": {"r²SCAN+rVV10": 0.03, "rev-vdW-DF2": 0.02, "optB88-vdW": 0.05, "HSE06-D3(BJ)": 0.06, "ωB97M-V": 0.02, "spread": "0.04 eV"}, "desorption_barrier_of_the_by_product_eV": {"r²SCAN+rVV10": 0.39, "rev-vdW-DF2": 0.39, "optB88-vdW": 0.56, "HSE06-D3(BJ)": 0.54, "ωB97M-V": 0.5, "spread": "0.17 eV (44%)"}, "vibrations": "calculated and estimated", "log10_prefactor_per_second_at_500_C": 11.3}, "log10_rate_of_the_fastest_reaction_per_site_per_second": {"r²SCAN+rVV10": [-11.0, -9.6, -8.6], "rev-vdW-DF2": [-10.2, -8.9, -7.9], "optB88-vdW": [-9.4, -8.2, -7.3], "HSE06-D3(BJ)": [-9.9, -8.7, -7.7], "ωB97M-V": [-10.7, -9.5, -8.5], "spread": [1.6, 1.4, 1.3]}, "other_reactions": [{"equation": "Cl* + Si₃H₈ → SiH₃* + SiH₂(SiH₃)Cl", "doubts": ["Some of these results are doubtful; see the notes after them."], "r²SCAN+rVV10": {"reaction_energy_with_the_by_product_in_the_gas_eV": -0.23}, "notes_on_the_results": {"doubts": ["Another proposed path, which might be lower, came to nothing in DFT.", "A stretch of its way has no located saddle, and a higher one may lie there.", "One of its bonds parts where no saddle was located, so its saddle is that of another stage."]}}]}, "SiO₂": {"cell": "1.45 nm², 101 atoms before the gas, 1×1 k-points and 540 eV", "whole_molecule": {"held_by": "1 dihydrogen bond between its H and the face's H", "shortest_distances_Å": {"its H to the face's H": 1.86}, "binding_energy_eV": {"r²SCAN+rVV10": -0.65, "rev-vdW-DF2": -0.64, "optB88-vdW": -0.9, "HSE06-D3(BJ)": -0.85, "ωB97M-V": -0.73, "spread": "0.26 eV (40%)"}, "vibrations": "calculated", "desorption": {"log10_rate_constant_per_second": {"r²SCAN+rVV10": [13.1, "at once", "at once"], "rev-vdW-DF2": ["at once", "at once", "at once"], "optB88-vdW": [11.3, 12.0, 12.5], "HSE06-D3(BJ)": [11.6, 12.3, 12.8], "ωB97M-V": [12.5, 13.0, "at once"]}}}, "fastest_reaction_by_r²SCAN+rVV10_at_500_C": {"equation": "O–H* + Si₃H₈ → O–SiH(SiH₃)₂* + H₂", "sort": "exchange of its H with the face's O–H", "lengths_at_its_top_Å": {"O–H, parting": 1.18, "Si–H, parting": 1.75, "H–H, forming": 1.04, "Si–O, forming": 1.82}, "barrier_eV": {"r²SCAN+rVV10": 1.65, "rev-vdW-DF2": 1.61, "optB88-vdW": 1.69, "HSE06-D3(BJ)": 1.78, "ωB97M-V": 1.95, "spread": "0.34 eV (21%)"}, "top_eV": {"r²SCAN+rVV10": 1.0, "rev-vdW-DF2": 0.97, "optB88-vdW": 0.79, "HSE06-D3(BJ)": 0.93, "ωB97M-V": 1.21, "spread": "0.42 eV (42%)"}, "reaction_energy_with_the_by_product_in_the_gas_eV": {"r²SCAN+rVV10": -0.95, "rev-vdW-DF2": -0.97, "optB88-vdW": -1.23, "HSE06-D3(BJ)": -1.02, "ωB97M-V": -1.02, "spread": "0.28 eV (29%)"}, "desorption_barrier_of_the_by_product_eV": {"r²SCAN+rVV10": 0.04, "rev-vdW-DF2": 0.05, "optB88-vdW": 0.07, "HSE06-D3(BJ)": 0.06, "ωB97M-V": 0.05, "spread": "0.03 eV"}, "vibrations": "calculated", "log10_prefactor_per_second_at_500_C": 11.8}, "log10_rate_of_the_fastest_reaction_per_site_per_second": {"r²SCAN+rVV10": [-7.9, -7.0, -6.3], "rev-vdW-DF2": [-7.7, -6.8, -6.1], "optB88-vdW": [-6.4, -5.7, -5.1], "HSE06-D3(BJ)": [-7.4, -6.5, -5.9], "ωB97M-V": [-9.5, -8.4, -7.5], "spread": [3.1, 2.7, 2.4]}, "other_reactions": [{"equation": "O–H* + Si₃H₈ → O–SiH₂(SiH₃)* + SiH₄", "r²SCAN+rVV10": {"top_eV": 1.2, "reaction_energy_with_the_by_product_in_the_gas_eV": -1.09}}]}}, "comparison": {"about": "These are calculated steps on ideal slabs, and no forecast of whether or where a film grows, even where the methods agree. A rule that we built on such steps called 22 of 50 published cases of selective deposition rightly (44%), where always saying “no selectivity” gets 25. What follows comes from the same states as the rates above. The precursor's uptake is how often an empty site gains it for at least a second. Where the bound molecule stays that long, every collision is assumed to count, less any that a calculated saddle before that state turns back. Otherwise it's the collisions times the chance of its likeliest reaction that leaves its central atom there. It has a range where a product can fall back or carry that atom off, or where the whole molecule, if it ignored its neighbours, would fill most sites but leaves within a second, as the further step that uses that state up takes a second or no time. Where r²SCAN+rVV10 has a by-product leave within that second, its calculated exit is the further step, and gives no range.", "log10_of_the_precursor's_uptake_on_Cl-terminated Si_over_that_on_SiO₂": {"r²SCAN+rVV10": ["-4.3 to -3.1", "-3.8 to -2.6", "-3.4 to -2.2"], "rev-vdW-DF2": ["-4.0 to -2.5", "-3.5 to -2.1", "-3.1 to -1.8"], "optB88-vdW": ["-4.4 to -3.0", "-3.9 to -2.5", "-3.5 to -2.2"], "HSE06-D3(BJ)": [-3.5, -2.8], "ωB97M-V": [-1.2, -1.1, -1.0]}, "at_500_C": "By r²SCAN+rVV10, on Cl-terminated Si the precursor is taken up by reacting (Cl* + Si₃H₈ → SiH₃* + SiH₂(SiH₃)Cl), at under 10^-10 s⁻¹, or at about 10^-10 s⁻¹ if the product of another path (Cl* + Si₃H₈ → H* + SiH(SiH₃)₂Cl), which can fall back or desorb, is used up at once. On Cl-terminated Si part of that reaction's way has no calculated top, so the rate may be too high. On Cl-terminated Si that reaction may have an easier way than the one that is given, so the rate may be too low. On SiO₂ the precursor is taken up by reacting (O–H* + Si₃H₈ → O–SiH(SiH₃)₂* + H₂), at about 10^-7 s⁻¹. Its calculated uptake is at least tenfold faster on SiO₂ by all 5 methods. It's under 10^-4 s⁻¹ on both by all 5 methods."}, "run_times": {"about": "Measured hours of all the calculations that this pair draws on, most of which other records share. A card is a GPU.", "programs": ["dft", "dft", "PET-MAD-S 1.6.0", "simple-dftd3 1.7"], "r²SCAN+rVV10": {"core_hours": 209.45}, "rev-vdW-DF2": {"core_hours": 8.73}, "optB88-vdW": {"core_hours": 9.22}, "HSE06-D3(BJ)": {"core_hours": 44.18}, "ωB97M-V": {"core_hours": 151.08, "card_hours": 0.01}, "searches, and other runs": {"core_hours": 112.12, "card_hours": 0.18}}}